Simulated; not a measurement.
{"material": "amorphous Si₅₆B₃₄Mg₁₀ oxide", "family": "silicate glasses and oxynitrides", "design": {"base": "Si", "second": "B", "second_percent": 34, "third": "Mg", "third_percent": 10, "fourth": null, "fourth_percent": 0, "nitrogen": 0}, "nominal_atomic_percent": {"B": 12.45, "Mg": 3.66, "O": 63.37, "Si": 20.51}, "method": "One cell of this glass, which learned potentials quenched from the melt and DFT then relaxed. One cell's values scatter about the glass's. Springs kept the hot anions from pairing. So fast a quench leaves more disorder than a real glass has, and the composition may really crystallise or unmix. VASP then calculated the cells in r²SCAN+rVV10 at one k-point, without spin. A cell counts as relaxed if no force is over 0.15 eV/Å. A learned potential proposes how the ions follow a strain or a field, and directions in which it slides are pinned. That can leave one cell's modulus a fifth too high. The moduli are Voigt's averages, an upper bound. Neighbours are counted within 1.32 times the cation's usual distance to its three nearest anions, and their means are over the cations. The mean bond length averages each kind of bond's median. The formation energy is from the elements' crystals and molecules, whose runs had their own cutoff and k-meshes, with no correction. The electrons' responses are plain r²SCAN's. The spectrum is of independent electrons on a finer mesh, with the empty bands raised by HSE06's shift. Tauc's line is fitted where α is 30,000 to 200,000 per cm, and no gap is given where it ends well below the cells' lowest transitions. The index is at 633 nm, from ε∞ in a finite field, with that spectrum's dispersion.", "check_against_measurements": {"summary": "Against measurements on dense films and bulk glasses of oxides and oxynitrides, this method's mean error, and its root-mean-square error in a change, were: density 1% low and 5% (45 cases); Young's modulus 18% low and 21% (29 cases); index 1% high and 3% (34 cases); dielectric constant κ 3% low and 37% (76 cases); Tauc gap 13% low and 23% (31 cases, and 1 with no value). Over amorphous materials of all sorts, they were 1% high and 2% for 50 bond lengths, and 1% high and 13% for 53 coordination numbers. No formation energy or thermal conductivity was compared.", "properties": {"density": {"bar": "met", "least_change_taken_as_resolved": "12%"}, "Young's modulus": {"bar": "missed, with an error in a change of 21% (23% among films), against a bar of 11% and 64% for predicting no change", "least_change_taken_as_resolved": "26%"}, "refractive index": {"bar": "missed, with an error in a change of 4.1% among films, against a bar of 3.5% and 19% for predicting no change", "least_change_taken_as_resolved": "7%"}, "dielectric constant κ": {"bar": "missed, with an error in a change of 37% (45% among films), against a bar of 15% and 90% for predicting no change", "least_change_taken_as_resolved": "57%"}, "Tauc gap": {"bar": "missed, with an error in a change of 23%, against a bar of 9% and 39% for predicting no change", "least_change_taken_as_resolved": "26%"}, "mean bond length": {"bar": "missed, with an error in a change of 2.7% among films, against a bar of 2% and 22% for predicting no change", "least_change_taken_as_resolved": "4%"}, "mean coordination number": {"bar": "missed, with an error in a change of 13% (15% among films), against a bar of 10% and 69% for predicting no change", "least_change_taken_as_resolved": "17%"}}}, "caution": "Some of these results are doubtful; see the notes after them.", "atoms_in_the_cell": {"B": 12, "Mg": 3, "O": 61, "Si": 20}, "density_g_per_cm3": 2.103, "mean_coordination": 3.686, "mean_bond_length_angstrom": 1.587, "formation_energy_ev_per_atom": -2.806, "static_dielectric_constant": 3.965, "refractive_index": 1.464, "tauc_gap_ev": 7.636, "electronic_dielectric_constant": 2.122, "hse06_gap_between_levels_at_gamma_ev": 6.322, "failures": ["It gave no elastic constants. They came out unstable, which this method's noise can cause."], "structure_from_the_learned_potential": {"cubic_cell_side_angstrom": 11.118, "positions_angstrom": {"B": [[5.273, 1.034, 6.952], [9.339, 0.122, 2.055], [7.562, 8.669, 1.464], [9.145, 6.629, 6.913], [0.326, 10.485, 0.817], [0.669, 1.692, 3.641], [10.834, 9.421, 4.739], [9.71, 1.659, 7.916], [7.739, 9.833, 3.608], [7.53, 1.522, 0.916], [1.721, 9.54, 5.878], [3.374, 9.4, 4.141]], "Mg": [[3.484, 8.944, 1.111], [0.493, 0.72, 5.877], [8.92, 1.051, 4.894]], "O": [[2.964, 2.082, 11.115], [8.716, 1.096, 8.706], [7.279, 3.498, 6.94], [6.632, 10.809, 9.577], [10.496, 8.428, 3.883], [10.404, 6.273, 2.39], [1.808, 10.641, 6.873], [0.99, 8.425, 6.353], [0.931, 10.088, 4.75], [3.143, 4.643, 0.783], [8.35, 5.796, 7.596], [1.497, 6.896, 3.881], [10.614, 10.802, 1.844], [1.235, 2.366, 2.569], [8.594, 7.669, 6.207], [1.721, 1.76, 4.683], [10.638, 6.941, 11.01], [1.263, 3.798, 10.102], [7.023, 9.238, 0.389], [8.16, 9.847, 7.589], [9.904, 1.304, 6.632], [3.869, 6.691, 9.176], [5.286, 5.025, 2.34], [1.693, 10.837, 0.814], [7.374, 2.034, 4.708], [2.417, 0.221, 9.341], [0.465, 1.367, 10.58], [8.652, 10.811, 3.218], [3.086, 9.209, 5.38], [7.835, 4.073, 9.478], [5.089, 2.137, 6.184], [3.654, 9.616, 2.963], [9.906, 9.931, 5.623], [5.419, 5.495, 10.898], [3.84, 3.188, 3.515], [5.849, 5.267, 8.266], [1.592, 4.336, 4.251], [11.022, 9.577, 10.976], [1.345, 7.088, 8.532], [8.785, 1.012, 1.222], [7.469, 9.768, 4.965], [7.152, 8.994, 2.751], [8.585, 7.79, 1.34], [9.922, 3.354, 10.922], [10.592, 2.569, 8.48], [0.969, 8.175, 1.736], [3.792, 4.041, 9.442], [10.494, 6.419, 6.911], [5.918, 4.221, 4.815], [3.222, 9.052, 8.368], [6.453, 0.71, 0.841], [3.807, 5.692, 4.431], [2.1, 8.139, 10.634], [6.574, 0.689, 7.191], [3.983, 7.136, 1.364], [4.533, 10.131, 0.03], [7.449, 2.854, 0.63], [4.259, 0.271, 7.464], [10.618, 1.268, 4.013], [8.558, 5.311, 0.622], [1.907, 5.953, 6.277]], "Si": [[4.441, 5.671, 1.095], [1.997, 0.839, 10.761], [6.466, 2.918, 5.63], [7.527, 0.048, 8.315], [8.41, 3.894, 10.966], [9.51, 6.521, 1.033], [0.881, 6.968, 6.999], [0.28, 7.404, 2.99], [0.588, 8.13, 0.143], [4.764, 4.541, 3.771], [11.098, 2.8, 10.004], [2.79, 3.651, 10.668], [4.754, 5.361, 9.43], [2.278, 2.99, 3.706], [8.487, 9.259, 6.135], [2.687, 7.746, 9.147], [7.328, 4.644, 8.06], [6.056, 10.5, 11.073], [2.984, 10.618, 8.036], [2.232, 5.736, 4.719]]}}, "structure_relaxed_by_dft": {"cubic_cell_side_angstrom": 11.117, "positions_angstrom": {"B": [[5.265, 1.033, 6.957], [9.334, 0.124, 2.084], [7.562, 8.666, 1.452], [9.157, 6.61, 6.915], [0.321, 10.477, 0.818], [0.662, 1.689, 3.61], [10.821, 9.425, 4.729], [9.727, 1.665, 7.909], [7.735, 9.813, 3.62], [7.523, 1.53, 0.937], [1.713, 9.536, 5.882], [3.358, 9.394, 4.142]], "Mg": [[3.492, 8.95, 1.111], [0.511, 0.725, 5.861], [8.933, 1.063, 4.896]], "O": [[2.967, 2.089, 0.006], [8.723, 1.102, 8.689], [7.273, 3.476, 6.937], [6.642, 10.83, 9.588], [10.491, 8.425, 3.879], [10.394, 6.262, 2.384], [1.804, 10.645, 6.874], [0.977, 8.427, 6.361], [0.923, 10.091, 4.75], [3.153, 4.658, 0.785], [8.355, 5.768, 7.581], [1.483, 6.886, 3.887], [10.594, 10.783, 1.834], [1.241, 2.373, 2.547], [8.608, 7.66, 6.222], [1.727, 1.749, 4.663], [10.649, 6.925, 11.0], [1.264, 3.81, 10.118], [6.998, 9.234, 0.387], [8.16, 9.845, 7.594], [9.924, 1.316, 6.619], [3.879, 6.696, 9.171], [5.3, 5.027, 2.335], [1.688, 10.839, 0.821], [7.364, 2.01, 4.704], [2.404, 0.236, 9.344], [0.465, 1.38, 10.593], [8.65, 10.793, 3.241], [3.075, 9.196, 5.382], [7.831, 4.064, 9.469], [5.081, 2.137, 6.183], [3.625, 9.61, 2.961], [9.893, 9.93, 5.618], [5.428, 5.494, 10.889], [3.845, 3.189, 3.507], [5.851, 5.261, 8.254], [1.594, 4.328, 4.256], [11.027, 9.569, 10.967], [1.35, 7.093, 8.54], [8.774, 1.037, 1.277], [7.456, 9.73, 4.974], [7.161, 8.979, 2.745], [8.61, 7.814, 1.31], [9.911, 3.363, 10.918], [10.608, 2.572, 8.482], [0.962, 8.17, 1.736], [3.791, 4.045, 9.44], [10.507, 6.402, 6.918], [5.92, 4.218, 4.816], [3.219, 9.059, 8.372], [6.452, 0.705, 0.856], [3.809, 5.693, 4.417], [2.114, 8.139, 10.642], [6.567, 0.686, 7.195], [4.006, 7.15, 1.359], [4.516, 10.149, 0.022], [7.439, 2.86, 0.631], [4.249, 0.279, 7.471], [10.611, 1.265, 3.987], [8.54, 5.324, 0.611], [1.926, 5.96, 6.281]], "Si": [[4.457, 5.68, 1.092], [1.996, 0.845, 10.773], [6.463, 2.907, 5.623], [7.529, 0.052, 8.317], [8.396, 3.9, 10.962], [9.508, 6.523, 1.023], [0.888, 6.965, 7.005], [0.27, 7.395, 2.987], [0.593, 8.122, 0.139], [4.772, 4.542, 3.764], [11.098, 2.812, 10.011], [2.794, 3.657, 10.674], [4.759, 5.362, 9.421], [2.282, 2.985, 3.696], [8.482, 9.247, 6.144], [2.696, 7.75, 9.153], [7.328, 4.63, 8.048], [6.045, 10.507, 11.071], [2.975, 10.626, 8.044], [2.234, 5.731, 4.72]]}}, "notes_on_the_results": {"known_limit": "Over the 6 cells of amorphous Si₅₆B₃₄Mg₁₀ oxide, 4 of the 72 B atoms have only two neighbours. The learned potential's fast quench often leaves such atoms, so boron's coordination here, and the properties that depend on it, needn't be a real glass's."}, "run_times": ["melt and quench on the learned potential PET-MAD-S 1.6 (with VASP's single points, to correct its pressure), 6 runs (96 to 98 atoms): 7,489 to 9,082 s each on 4 vCPUs (AMD EPYC).", "r²SCAN+rVV10 relaxation in VASP, 6 runs (96 to 98 atoms): 270 to 369 s each on 16 vCPUs (AMD EPYC, Intel Xeon).", "r²SCAN response to a field in VASP, 4 runs (96 to 98 atoms): 1,292 to 2,083 s each on 16 vCPUs (AMD EPYC).", "r²SCAN response to a field in VASP (again, by damped steps, as the Born charges had missed their sum rule), 2 runs (96 to 98 atoms): 1,346 to 1,500 s each on 16 vCPUs (AMD EPYC).", "r²SCAN+rVV10 force constants in VASP, 4 runs (96 to 98 atoms): 392 to 869 s each on 16 vCPUs (AMD EPYC, Intel Xeon).", "r²SCAN+rVV10 elastic constants in VASP, 5 runs (96 to 98 atoms): 855 to 1,111 s each on 16 vCPUs (AMD EPYC, Intel Xeon).", "HSE06 levels in VASP, 4 runs (96 to 98 atoms): 127 to 220 s each on 16 vCPUs (AMD EPYC).", "r²SCAN optical spectrum in VASP, 4 runs (96 to 98 atoms): 481 to 703 s each on 16 vCPUs (AMD EPYC, Intel Xeon).", "r²SCAN+rVV10 elastic constants in VASP, with no result: 810 s on 16 vCPUs (AMD EPYC)."]}